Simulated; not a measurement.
{"formula": "Ni3Cu", "space_group": "Pm-3m", "property": "barrier to an atom's migration", "of": {"atom": "Ni", "mechanism": "interstitial", "path": "the easiest"}, "method": {"name": "r²SCAN in a supercell, on paths from nudged elastic bands in the learned potential PET-OMat", "program": "The DFT code, with UPET 0.3.1 and ASE 3.30 for the paths"}, "notes": ["The barrier is the least energy, above the lowest form of one isolated interstitial, at which the hops that were found join into an endless path. The energy to make the interstitial, its binding to other defects, and zero-point motion are left out.", "The supercell has 64 atoms and repeats every 9.9 Å, with the crystal's lattice held. The interstitial is neutral, since the crystal is a metal.", "Each energy has its own size correction, for the strain between the defect and its periodic copies, which the potential finds in a cell of 256 atoms.", "Fixed settings of the search for hops, unless a run says otherwise: BFGS relaxes the defect's forms to 0.015 eV/Å or for 150 steps, whichever comes first. A band starts with 5 to 9 images between its ends, and has springs of 1 eV/Å² and the improved tangent. FIRE moves it to 0.3 eV/Å or for 25 steps, and then, with its top image climbing and looser limits for the others, to 0.04 eV/Å or for 80 steps. A band that passes a resting place is split there. A top image that hasn't settled is then moved on its own, by BFGS. A hop is given up if its ends relax to other places, if over 0.12 eV/Å is left on its top image, or if an atom jumps over 2.2 Å between images. In a larger cell BFGS relaxes each form and saddle to 0.01 eV/Å or for 110 steps, with a saddle kept from moving along its band. Any band still running 120 minutes into the search is stopped, and so is any relaxation at 180 minutes.", "Fixed settings of DFT's correction of a hop: it takes up to 10 quasi-Newton steps, which start from the potential's force constants and move no atom over 0.2 Å. They end once the next is predicted to change the energy by under 0.02 eV, or 0.06 after the last that is allowed, and that change is added. A saddle whose first forces reach 0.15 eV/Å (rms) is also tested by a step off it, if any step is left.", "The remaining notes are on the crystal's structure and ground state.", "r²SCAN can give a metal moments that are too large, or that the real one lacks, and can choose the wrong order."], "caution": "Some of these results are doubtful; see the notes after them.", "values": {"barrier_eV": 0.15, "path_crosses_the_crystal": "in all three directions", "hops_calculated_in_DFT": [{"between": "form A and form A", "atoms_move_by_Å": [1.05, 1.0, 1.0], "saddle_above_the_lowest_form_eV": 0.15}], "neighbours_of_the_atom_that_moves_farthest": {"at_the_limiting_saddle": "6 Ni at 2.04 to 2.23 Å and 6 Cu at 2.65 to 3.04 Å", "nearest_other_atom_there": "Cu at 3.40 Å"}, "size_correction_in_the_barrier_eV": 0.05, "by_the_learned_potential_alone": {"barrier_eV": 0.17, "energies_along_the_limiting_hop_without_size_correction_eV": [0.0, 0.05, 0.11, 0.12, 0.08, 0.03, 0.0], "limiting_hop_bows_by_Å": 0.0}}, "structure": {"cell": {"a": 3.497}, "sites": [["Ni", "3c", 0, 0.5, 0.5], ["Cu", "1a", 0, 0, 0]], "relaxed_in": "r²SCAN", "starting_structure": "an ordered model of a disordered alloy, made by putting other elements into a structure from the Materials Project or the Crystallography Open Database and relaxing it with the learned potential PET-OMat"}, "ground_state": {"method": "r²SCAN", "program": "dft", "energy_above_hull_meV_per_atom": 54, "magnetic_order": "ferromagnetic"}, "notes_on_the_results": {"notes": ["The potential's own values, the hops' lengths and the size corrections come from structures that the learned potential PET-OMat relaxed and DFT didn't. The potential was trained on PBE.", "As the potential relaxes it, without DFT, the interstitial can rest in several forms. Form A is a pair of Ni atoms 2.01 Å apart, in place of one on a site of Ni. Form B, which is 0.75 eV higher, is a pair of Ni atoms 1.99 Å apart, in place of one on a site of Ni.", "The supercell's net moment is 27.6 μB with the interstitial at rest, and 27.7 at the saddle, where the moving Ni has 0.9. Each was started from one pattern of spins, and other states of the spins or orbitals, which weren't searched, could shift the barrier.", "On the potential's interstitial and saddle, r²SCAN found forces of 0.09 eV/Å (rms). Relaxing them in r²SCAN moved atoms by up to 0.08 Å. That took 1 step for the interstitial and 1 step for the saddle.", "For such a defect a potential can be much farther from DFT than for a simple ion in a salt. To the potential this lattice is squeezed, with a mean pressure of 5.2 GPa, which can shift its own values. PET-OMat takes no spins as input, and learned mostly from parallel ones.", "In the supercell the potential has 0.12 eV for the saddle that limits its own easiest path, and on the same structures, with no atom moved, a second potential, MACE-MPA-0, has 0.16 eV.", "The search follows a limited number of forms and hops, and can miss a lower path. Of 7 candidate hops, 2 were followed to a saddle, and 1 of those proved to be several hops in a row.", "The remaining notes are on the crystal's structure and ground state.", "Another structure of this formula, one from Alexandria in space group R-3m, lies 28 meV per atom below the crystal."]}, "run_times": {"this_property": ["The learned potential PET-OMat, relaxations and nudged elastic bands for an interstitial's hops (65 atoms, at least 2 paths, minima and saddles relaxed again with 257 atoms): 2.6 min on 16 vCPUs (AMD EPYC).", "The learned potential PET-OMat, finite-difference Hessian to precondition DFT's steps, 2 runs (65 atoms): 47 to 51 s each on 4 vCPUs (AMD EPYC).", "r²SCAN single point, 4 runs (65 atoms, 5×5×5 k-mesh, spin-polarised): 2.4 to 12 min each on 16 vCPUs (AMD EPYC), summing to 26 min.", "Together these used 7.8 vCPU-hours."]}}